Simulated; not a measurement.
{"formula": "BaSc2(P2O7)2", "space_group": "P-1", "property": "refractive index and optical absorption", "method": {"name": "r²SCAN by independent particles, moved to HSE06's gap, without excitons, local fields, phonons or spin–orbit coupling", "program": "dft", "known_error": "In our tests on 54 crystals with direct gaps over 1.2 eV, it missed the refractive index measured below the gap by 3% on average, while Abbe numbers were about a quarter too high, and absorption near the edge was often only half the measured."}, "notes": ["The onsets share the error of HSE06's gap. In our tests on 19 crystals other than halides to which it gave over 6 eV, HSE06 missed the measured gap, mostly an edge of absorption, by 0.65 eV on average, and was usually too narrow.", "Coordinates of k are in the reciprocal axes of the conventional cell.", "The remaining notes are on the crystal's structure and ground state.", "The gap in r²SCAN is typically 20 to 30% too narrow, by our tests."], "structure": {"cell": {"a": 6.342, "b": 6.43, "c": 8.033, "alpha": 95.86, "beta": 100.59, "gamma": 107.18}, "sites": [["Ba", "1a", 0, 0, 0], ["Sc", "2i", 0.3784, 0.696, 0.228], ["P", "2i", 0.1865, 0.4704, 0.81], ["P", "2i", 0.4735, 0.2475, 0.3323], ["O", "2i", 0.0573, 0.6689, 0.2636], ["O", "2i", 0.2163, 0.6459, 0.9626], ["O", "2i", 0.2729, 0.5994, 0.6624], ["O", "2i", 0.3096, 0.3568, 0.2438], ["O", "2i", 0.3259, 0.3168, 0.8509], ["O", "2i", 0.4288, 0.0275, 0.2185], ["O", "2i", 0.4663, 0.2313, 0.5162]], "relaxed_in": "r²SCAN", "starting_structure": "a guess, made by putting other elements into another crystal's structure, and relaxing or resizing it with learned potentials"}, "values": {"refractive_index_at_long_wavelengths": 1.61, "electronic_permittivity": 2.59, "refractive_index_at_589_nm": 1.62, "refractive_index_at_589_nm_by_polarisation": {"at 37° from c": 1.61, "at 37° from b": 1.63, "at 44° from a": 1.64}, "birefringence_at_long_wavelengths": 0.027, "birefringence_at_589_nm": 0.028, "abbe_number": 65, "onset_of_direct_absorption_at_1_per_μm_eV": 7.21, "onset_above_band_gap_eV": 0.07, "onset_of_direct_absorption_at_10_per_μm_eV": 7.38, "direct_absorption_at_589_nm_per_μm": 0, "efficiency_of_an_ideal_solar_cell_0.5_μm_thick_by_direct_absorption_percent": 0.0}, "ground_state": {"method": "r²SCAN", "program": "dft", "energy_above_hull_meV_per_atom": 0, "magnetic_order": "none"}, "notes_on_the_results": {"notes": ["Every transition is moved up by 1.47 eV, which makes the least direct gap 7.19 eV, as in HSE06. The band gap in HSE06 is 7.14 eV, and without phonons nothing is absorbed between the two.", "The transition across r²SCAN's least direct gap, at the zone-boundary point k = (0, 0.5, −0.5), is weak: its Kane energy 2|p|²/m is 0.08 eV, as a mean over polarisations. The first transition at that point whose mean Kane energy is 1 eV or more lies 2.32 eV higher.", "The polarisations' onsets lie close together: their spread, from where one reaches 1 per μm to where all do, is 0.07 eV.", "Up to 14 eV, the mean ε₂, smoothed, has peaks of 1.9 at 7.7 eV, 2.6 at 10.3 eV and 2.6 at 12.5 eV."]}, "run_times": {"this_property": ["HSE06 single point with band energies (21 atoms, 18 k-points, bands at 3 k-points): 3.2 min on 16 vCPUs (Intel Xeon).", "r²SCAN single point with independent-particle optics, 2 runs (21 atoms, 60 k-points): 9 s (1 k-point for the optics, 60 empty bands) and 3.6 min (84 empty bands) on 16 vCPUs (AMD EPYC).", "Together these used 1.9 vCPU-hours."]}}